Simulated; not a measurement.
{"formula": "MgIrSi", "space_group": "Pnma", "property": "optical response and colour of a metal", "method": {"name": "r²SCAN", "program": "dft", "known_error": "In our tests on 21 metals, its reflectance near 633 nm missed the measured one by 4 percentage points in the median, but by 19 to 28 in copper, TiN and AuAl₂, and in an earlier test by 38 in VN."}, "notes": ["The spectrum is that of independent particles, without local fields or spin–orbit coupling. The free electrons' damping isn't calculated, but taken as 0.1 eV. The transitions between bands are smeared by 0.1 eV, and their lifetimes, which would smooth peaks and dips, are left out.", "A reflectance is a flat surface's at normal incidence, and the colour is that of its mirror reflection in daylight. They and ε are means over polarisations. The film is free-standing and has that mean ε, and the sunlight is AM1.5G. The sphere is far smaller than the wavelength, and a value for a range is a mean over photon energy.", "The lowest plasmon is taken as the first energy at which ε₁ rises through zero with an ε₂ under 2, or under 5 if that zero is sharp. The strongest peak of energy loss can lie far higher. Over 8 eV ε₁ often grazes zero, so the plasmon can be many eV wide, and another zero could have counted. Its energy hasn't been tested against measurement."], "values": {"unscreened_plasma_energy_of_free_electrons_eV": 4.22, "least_unscreened_plasma_energy_over_polarisations_eV": 3.45, "polarisation_of_plasmon_and_onset": "along b", "lowest_plasmon_eV": 19.8, "interband_onset_eV": null, "reflectance_percent": {"450 nm": 40, "550 nm": 49, "633 nm": 51, "650 nm": 50}, "permittivity_at_633_nm": {"ε1": 4.5, "ε2": 20}, "interband_ε2": {"0.5 eV": 35, "0.75 eV": 28, "1 eV": 15, "1.25 eV": 12, "1.5 eV": 15, "2 eV": 19, "3 eV": 10, "5 eV": 9.5}, "colour_CIELAB": {"L*": 75, "a*": -2, "b*": 9, "C*": 10}, "sunlight_absorbed_by_an_opaque_piece_percent": 50, "daylight_through_a_10_nm_film_percent": 27, "width_of_hyperbolic_range_eV": 0.0, "absorption_of_a_small_sphere_in_water_um2_per_um3": {"400 to 700 nm": 16, "700 to 1350 nm": 7.3}, "mean_interband_ε2_from_800_to_2500_nm": 20}, "structure": {"cell": {"a": 6.585, "b": 4.016, "c": 6.973}, "sites": [["Mg", "4c", 0.0116, 0.25, 0.1696], ["Ir", "4c", 0.1582, 0.25, 0.5488], ["Si", "4c", 0.297, 0.25, 0.8683]], "relaxed_in": "r²SCAN", "starting_structure": "a calculated one from the Open Quantum Materials Database"}, "ground_state": {"method": "r²SCAN", "program": "dft", "energy_above_hull_meV_per_atom": 0, "magnetic_order": "none"}, "notes_on_the_results": {"notes": ["The free electrons' plasma energy is 4.22 eV (3.4 along a, 5.4 along b and 3.6 along c). The plasmon is given for light polarised along b, where the crystal conducts best. That polarisation's ε₁ first rises through zero at 1.29 eV, but with an ε₂ of 15 that is too damped to count as a plasmon. The lowest zero that is sharp, or has little loss, is the plasmon at 19.80 eV.", "Up to 8 eV, the mean ε₂ of the transitions between bands has local peaks of 19 at 2.0 eV and 11 at 4.5 eV. For light polarised along b, the ε₂ of the transitions between bands is already over 1 at 0.3 eV, the lowest energy that is looked at, so no onset is given. A clear window, in which it stays under 1 just above the plasmon, is looked for only where the plasmon lies under 5 eV.", "At 633 nm, by axis, ε is 7.3 + 14i along a, −2.1 + 20i along b and 8.3 + 24i along c. Depending on the polarisation, it reflects 43% along a, 56% along b and 53% along c, a contrast of 13 points.", "Between 0.5 and 5 eV, a small sphere of it in water absorbs with its most prominent peak at 1.16 eV, where its cross-section for each volume is 8.4 μm² per μm³ and ε is 2.6 + 7.2i for the polarisation that absorbs most. By 5 eV that cross-section has risen further, to 44. The sphere's plasmon needs ε₁ near −3.5 and a small ε₂.", "From 5.27 eV to 6.65 eV, ε₁ is negative for one polarisation and positive for another, and that is the widest of several such stretches. But to count as hyperbolic it has to be larger in size than ε₂ in both, and no such range is 0.05 eV wide. Within that stretch it comes nearest at 6.05 eV, where ε is −0.57 + 9.4i along a, 1.5 + 7.6i along b and −1.6 + 8.3i along c."]}, "run_times": {"this_property": ["r²SCAN single point with independent-particle optics (12 atoms, 320 k-points, 160-point k-mesh for the optics, 140 bands, k·p interpolation between the k-points): 1.8 min on 4 vCPUs (AMD EPYC)."]}}